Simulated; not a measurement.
{"formula": "Ba2LuSbO6", "space_group": "Fm-3m", "property": "surface energy and band edges", "of": {"face": "(1 1 0)", "termination": "2 O, with Ba2LuSbO2 at 1.41 Å beneath it as cut"}, "method": {"name": "r²SCAN on a slab, with HSE06 for the band edges that are marked so", "program": "dft", "known_error": "In our tests on ten faces, ionisation energies were on average 0.4 eV off in HSE06 and 0.8 in r²SCAN, and up to 1.1 and 1.7 too low (MgO), and seven faces' affinities 0.3 and 0.4 eV off on average, and up to 0.9 and 1.2; the surface energy is untested."}, "notes": ["The band edges are the crystal's own, and leave out the face's states in the gap.", "The cut parts a slightly buckled plane of atoms, and a face that ends in the whole plane can have very different values.", "The cut breaks 24.3 Ba–O (2.96 Å) and 8.1 Lu–O (2.19 Å) bonds per nm², for the two new faces together.", "The slab is bare and stoichiometric. A learned potential (PET-OMat) chose its cut and starting positions, from which r²SCAN relaxed it, with its middle held. A reconstruction may have been missed.", "The values leave out spin–orbit coupling.", "The remaining notes are on the crystal's structure and ground state.", "The gap in r²SCAN is typically 20 to 30% too narrow, by our tests."], "caution": "The crystal's structure or ground state is in some doubt; see the notes after the results.", "values": {"surface_energy_J_per_m2": 1.65, "ionisation_energy_eV": 6.22, "electron_affinity_eV": 1.82, "ionisation_energy_hse06_eV": 6.91, "electron_affinity_hse06_eV": 1.5, "gap_at_face_eV": 2.61, "filled_surface_states_above_valence_top_eV": 0.67, "empty_surface_states_below_conduction_bottom_eV": 1.12, "tensile_surface_stress_averaged_over_directions_N_per_m": -0.2, "outer_atoms_move_out_from_slab_middle_A": {"O": -0.17}}, "structure": {"cell": {"a": 8.365}, "sites": [["Ba", "8c", 0.25, 0.25, 0.25], ["Lu", "4a", 0, 0, 0], ["Sb", "4b", 0.5, 0.5, 0.5], ["O", "24e", 0.2617, 0, 0]], "relaxed_in": "r²SCAN", "starting_structure": "a calculated one from the Materials Project", "slab": {"atoms": 60, "thickness_A": 17.7, "surface_cell": {"a": 5.91, "b": 8.36, "gamma": 90.0}}}, "ground_state": {"method": "r²SCAN", "program": "dft", "energy_above_hull_meV_per_atom": 0, "magnetic_order": "none"}, "notes_on_the_results": {"notes": ["The remaining notes are on the crystal's structure and ground state.", "Learned potentials relaxed some other structures of this formula and put them higher, and DFT didn't calculate them, so one may still be lower."]}, "run_times": {"this_property": ["The learned potential PET-OMat, first guess at the structure, which DFT may not use (10 atoms): 11 s on 4 vCPUs (AMD EPYC).", "The learned potential PET-OMat, screening and relaxations of candidate slabs, 3 runs (at most 128 atoms): from 77 s (1 face) to 3.7 min (7 faces) on 16 vCPUs (AMD EPYC), summing to 6.6 min.", "r²SCAN single point, 9 runs: from 10 s (10 atoms, 96 k-points) to 82 s (50 atoms, 16 k-points, cell with vacuum) on 4 vCPUs (AMD EPYC), summing to 5.8 min.", "r²SCAN single point, 4 runs (cell with vacuum): from 17 s (60 atoms, 6 k-points) to 47 s (100 atoms, 8 k-points) on 16 vCPUs (AMD EPYC), summing to 1.9 min.", "r²SCAN relaxation in a fixed cell, 6 runs (cell with vacuum): from 13 s (30 atoms, 9 k-points, 5 steps) to 60 s (100 atoms, 6 k-points, 6 steps) on 16 vCPUs (AMD EPYC), summing to 3.0 min.", "r²SCAN single point with band energies, 3 runs (cell with vacuum): from 47 s (50 atoms, 16 k-points, bands at 17 k-points) to 1.9 min (100 atoms, 8 k-points, bands at 18 k-points) on 16 vCPUs (AMD EPYC), summing to 3.7 min.", "r²SCAN single point with band energies (10 atoms, 4×4×4 k-mesh, bands at 1 k-point): 7 s on 4 vCPUs (AMD EPYC).", "HSE06 single point with band energies (10 atoms, 4×4×4 k-mesh, bands at 1 k-point): 10 s on 16 vCPUs (AMD EPYC).", "HSE06 single point, 3 runs (cell with vacuum): from 36 s (30 atoms, 9 k-points) to 1.9 min (60 atoms, 6 k-points) on 16 vCPUs (AMD EPYC), summing to 3.1 min.", "Together these used 5.3 vCPU-hours.", "These runs were for 3 cuts of its faces together."]}}